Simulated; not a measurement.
{"formula": "K2Pb(OH)6", "space_group": "R-3", "property": "point defect", "of": {"defect": "Ba on K's site"}, "method": {"name": "r²SCAN supercell at one k-point, searched from several starting structures in PBEsol, corrected for its size, and set against HSE06's band edges", "program": "VASP 6.6.1, with our DFT code for the band edges and the permittivity, and pydefect 0.10.1 for the correction"}, "notes": ["Charges from +1 to −1 were calculated, in a supercell of 105 atoms whose images lie 11.0 Å apart. There, at one mean-value k-point, away from Γ, VASP relaxed eleven defect structures with PBEsol, and then, with r²SCAN, the best at each charge that the defect held. A relaxation stops, often at its first step in the second functional, once it is predicted to gain under 4 meV more in the first or 8 meV in the second, and that gain is counted. One that runs out of steps may have up to 50 meV left. The size correction (after Kumagai and Oba) uses a static permittivity of 7.0 to 7.9 by axis.", "Only the nearest neighbours are listed, so longer bonds may be left out. In such a compound of Pb, HSE06's gap may be too wide as well as too narrow, and the levels' depths err with it. The edges' error also passes into the formation energies of charged states, and of those with a shallow or localised carrier.", "The remaining notes are on the crystal's structure and ground state.", "The gap in r²SCAN is typically 20 to 30% too narrow, by our tests."], "caution": "Some of these results are doubtful; see the notes after them.", "structure": {"cell": {"a": 6.641, "c": 12.839}, "sites": [["K", "6c", 0, 0, 0.2875], ["Pb", "3a", 0, 0, 0], ["O", "18f", 0.0293, 0.4472, 0.762], ["H", "18f", 0.0018, 0.449, 0.1953]], "relaxed_in": "r²SCAN", "starting_structure": "a calculated one from the Materials Project"}, "values": {"host_band_gap_eV": 3.79, "stable_charges": null, "transition_levels": [{"charges": "+1/0", "above_valence_band_eV": null, "below_conduction_band_eV": null}, {"charges": "0/-1", "above_valence_band_eV": null, "below_conduction_band_eV": null}], "formation_energy_with_fermi_level_at_valence_band_top_eV": {"+1": -2.49, "0": null, "-1": 3.9}, "formation_energy_with_fermi_level_in_mid_gap_eV": null, "growth_for_these_energies": {"chemical_potentials_from_elements_at_0_K_eV": {"Ba": -5.55, "K": -2.48}, "in_equilibrium_with": ["solid KOH·H₂O from the Materials Project", "solid PbO from the Materials Project", "solid Ba(OH)₂·H₂O from the Materials Project", "solid Ba(OH)₂ from the Materials Project"]}, "unpaired_electrons": {"+1": 0, "0": 1, "-1": 0}}, "ground_state": {"method": "r²SCAN", "program": "our DFT code", "energy_above_hull_meV_per_atom": 0, "magnetic_order": "none"}, "notes_on_the_results": {"notes": ["Aligned by the mean electrostatic potential, HSE06's valence-band top lies 0.69 eV below r²SCAN's, and its conduction-band bottom 0.31 eV above r²SCAN's, whose gap is 2.79 eV with the supercell's settings. These values leave out spin–orbit coupling, which hardly changes the ground state's gap. Unless it is said below, a deep level stays put while those edges move, so its depth changes by that edge's shift.", "The charges' crossing (+1/−1) lies 3.20 eV above the valence-band top.", "At a charge of +1, it has 9 O at 2.78 to 2.95 Å, 12 H at 2.79 to 3.71 Å and 1 Pb at 3.70 Å, where K had 12 H at 2.74 to 3.65 Å, 9 O at 2.80 to 3.06 Å and 1 Pb at 3.69 Å. At a charge of −1, it has 12 H at 2.81 to 3.81 Å, 9 O at 2.84 to 2.91 Å and 1 Pb at 3.59 Å, where K had 12 H at 2.74 to 3.65 Å, 9 O at 2.80 to 3.06 Å and 1 Pb at 3.69 Å. At a charge of 0 the defect has the localised electron. 29% of its orbital is on one Pb, with 60% in all on six O nearby. The Pb's 6 bonds to O, of 2.17 to 2.22 Å, lengthen by between 0.14 and 0.19 Å.", "By these energies the crystal can't form from H₂ and O₂ at 1000 K and 1 bar (−0.71 eV for H and −1.10 eV for O), so the growth that needs the least of those gases is taken, whether or not it is the best.", "The following capture's numbers are only for information, and aren't settled, since the energy of one of its two charges isn't. At a charge of 0 the defect can capture a hole from the valence-band top, which frees 2.73 eV. The atoms then move, by 2.6 amu^½ Å in mass-weighted distance, and give 1.34 eV to phonons, so the emission peaks at 1.39 eV. Of that relaxation, 0.36 eV is the correction for the cell's size, mostly for the ions' polarisation beyond it. The motion and its forces are only those within the cell. By the forces that set off that motion, the phonons' mean energy is 78 meV, and so the Huang–Rhys factor is 17. That makes the band 0.76 eV wide at half its height in the cold, and 0.80 eV at 300 K. The two states' parabolas cross 0.36 eV up, which is the classical barrier to capture without light. Any error in HSE06's gap passes into these energies.", "At a charge of 0 the electron is loosely trapped. In our tests such ones came out up to 1.1 eV deeper than in HSE06, so that charge's energy and levels aren't settled. That charge may be the lowest in mid-gap, so the energy there isn't settled.", "These numbers aren't settled, and are only for information. The charges that came out stable are +1, 0 and −1. With the Fermi level at the valence-band top, the formation energy came out at 0.24 eV at a charge of 0. A localised carrier's energy is from an orbital of the distorted cell without it, and moves with its band edge from r²SCAN to HSE06. Counted from the valence-band top, the runs put the level (+1/0) at 2.73 eV and the level (0/−1) at 3.66 eV. In mid-gap the formation energy came out at −0.59 eV.", "With the Fermi level less than 2.49 eV above the valence-band top its energy is below zero, so it would form until it had pushed the Fermi level back."], "on_the_method": {"known_error": "Twenty donors' levels were 0.15 eV from measured ones on average, but the seven deeper than 0.1 eV were 0.4 off and the worst 1.4; formation energies were 0.5 eV off for Schottky and Frenkel pairs, nearly all in halides, and a like calculation of neutral oxygen vacancies was 0.8 eV off."}}, "run_times": {"this_property": ["Our DFT code, r²SCAN single point (15 atoms, 4×4×4 k-mesh): 5 s on 4 vCPUs (Intel Xeon).", "Our DFT code, HSE06 single point (15 atoms, 4×4×4 k-mesh): 23 s on 16 vCPUs (Intel Xeon).", "Our DFT code, r²SCAN single point with band energies (15 atoms, 5×5×5 k-mesh, bands at 4 k-points): 9 s on 4 vCPUs (Intel Xeon).", "Our DFT code, r²SCAN DFPT Γ-point phonons, permittivity and Born charges with their ground state (15 atoms, 80 k-points, further k-points of its own for the field's response): 22 s on 16 vCPUs (AMD EPYC).", "pydefect, finite-size charge corrections, 17 runs: 2 to 4 s each on 4 vCPUs (AMD EPYC), summing to 50 s.", "Its runs, timed or not, include those on the perfect crystal, and any on an element, but not those behind its hull of competing phases."]}}